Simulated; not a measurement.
{"formula": "V2Se3", "space_group": "P1", "property": "band gap", "method": {"name": "HSE06, without phonons or spin–orbit coupling", "program": "dft", "known_error": "In our tests on 44 magnetic insulators of 3d metals, HSE06 missed the measured gap, mostly an edge of absorption, by 0.7 eV on average, and was usually too wide."}, "notes": ["The least direct gap is taken within one spin.", "HSE06's band edges were sought on its k-mesh, at points where the ground state's bands lie at or near their edges, and where its own levels pointed to a narrower gap. So a place that symmetry doesn't fix is usually taken from those bands, and is only rough.", "HSE06 can open a false gap in a magnetic chalcogenide, pnictide or intermetallic compound of V, Cr, Fe, Co or Ni that is really a metal, or make a real gap far too wide: in one of our tests three times the measured one.", "Coordinates of k are in the reciprocal axes of the conventional cell.", "The remaining notes are on the crystal's structure and ground state.", "r²SCAN can choose the wrong magnetic order, or give one to a crystal that really has none."], "caution": "The crystal's structure or ground state is in some doubt; see the notes after the results.", "values": {"band_gap_eV": 1.03, "gap_type": "indirect", "valence_top_at": "Γ", "conduction_bottom_at": "zone-boundary point k = (0, 0, 0.5)", "least_direct_gap_eV": 1.09, "least_direct_gap_at": "near k = (0.16, 0.15, 0.25)"}, "structure": {"cell": {"a": 6.265, "b": 6.244, "c": 6.585, "alpha": 99.57, "beta": 102.77, "gamma": 118.08}, "sites": [["V", "1a", 0, 0, 0], ["V", "1a", 0.1214, 0.8119, 0.5112], ["V", "1a", 0.2785, 0.6845, -0.0305], ["V", "1a", 0.5907, 0.2933, 0.0326], ["Se", "1a", 0.0554, 0.4278, 0.2136], ["Se", "1a", 0.2114, 0.2447, 0.7599], ["Se", "1a", 0.392, 0.0734, 0.2671], ["Se", "1a", 0.5509, 0.9291, 0.7657], ["Se", "1a", 0.7265, 0.7437, 0.2139], ["Se", "1a", 0.864, 0.5864, 0.7277]], "relaxed_in": "r²SCAN", "starting_structure": "a calculated one from the Alexandria database"}, "ground_state": {"method": "r²SCAN", "program": "dft", "energy_above_hull_meV_per_atom": 78, "band_gap_eV": 0.33, "magnetic_order": "ferromagnetic"}, "notes_on_the_results": {"notes": ["Both edges belong to the majority spin.", "The remaining notes are on the crystal's structure and ground state.", "The crystal's relaxation moved far from the starting structure.", "Another structure of this formula, one built by analogy in space group P-1, lies 74 meV per atom below the crystal."]}, "run_times": {"this_property": ["HSE06 single point with band energies (10 atoms, 48 k-points, bands at 8 k-points, spin-polarised): 1.9 min on 16 vCPUs (AMD EPYC)."]}}